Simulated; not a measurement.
{"defect": "a dangling bond on Si, backed by three Si (a model of the Pb1 centre)", "passivant": "OH", "place": "1.1 Å into the Si from interface 2, Si(001) under Si₄O₅N₂", "stack": "Si₄O₅N₂ on Si(001)", "series": ["one dangling bond's passivants (at H122, a dangling bond on Si, backed by three Si (a model of the Pb1 centre)) in a stack of Si₄O₅N₂ on Si(001), by the passivant", "OH on the dangling bonds in a stack of Si₄O₅N₂ on Si(001)"], "model": "The clean cell has 236 atoms and is 11.5 × 11.5 Å in the plane. It repeats 18 Å of Si and 11 Å of amorphous Si₄O₅N₂, with no vacuum. In the plane the Si has r²SCAN's lattice constant (a = 5.444 Å). The film is one small, fully bonded network of about 2.4 g/cm³, which stands in for the glass. The channel's atoms with one, two and three bonds to O or N number 4, 4 and 1 at interface 1, and 4, 5 and 3 at interface 2. The cell is one of 48 networks that were annealed by switching bonds under a model of springs, with six H atoms on chosen sorts of site. The learned potential PET-MAD relaxed the lowest, and r²SCAN chose among eight for a low energy, a clean gap, a small field in the channel and a usual density. The cell was aged until 47 anneals and pushes with PET-MAD proposed nothing that r²SCAN put 0.01 eV lower. r²SCAN then relaxed its atoms and its period. A real interface has many local structures, and this is only one.", "method": "Plane-wave PAW DFT in our DFT code, with waves that fade out about a cutoff of 510 eV and end at 561, the one k-point (¼, ¼, ¼) and 0.01 eV of Gaussian smearing. The meta-GGA r²SCAN and the screened hybrid HSE06 each relaxed all the atoms, at a fixed lattice. The learned potential PET-MAD, which knows no charge, relaxed 11 starts of the bare defect and 50 with the passivant, and proposed their forms. Rough neutral single points, and then the relaxed states' orbitals, suggested which charges could be stable with the Fermi level between about -1.6 and 2.7 eV on HSE06's scale below. No charge past ±4 was tried, nor past ±2 in a cell that differs from the clean one only by an O atom or an added H. r²SCAN relaxed the likeliest forms, and any that were built by rule, with the charge +1, 0 or −1 when bare and 0 with the passivant. In each charge that the passivated one held, it also relaxed any new form among the lowest two that another learned potential found from those forms and 32 or more distortions. For the passivated defect that search had two rounds, whose starts and forms are counted together, repeats included. The second had more and other distortions, and handed up to twice as many forms to r²SCAN. HSE06 relaxed the lowest of them, and further starts. Each charge's lowest state was then solved again with a free spin and a search for lower electronic states. A charge counts only if it stays at the defect, and its periodic images are removed by this study's own solution of Komsa and Pasquarello's model for layered dielectrics. The single points are only of the charges that HSE06 holds. So small a cell can't show a shallow level. A layer's band edges are calculated apart, in the same functional on a k-mesh, and lined up by the potential at its inner atoms. They are the bulk material's, and lack a thin layer's confinement, though a monolayer's are those of the lone sheet. A crystal's have r²SCAN's shift from spin–orbit coupling, which nothing else has, and a glass's lie in the tails of its bands. No energy has vibrations or temperature.", "known_errors": "Against 10 measured activation energies of H₂'s reaction with dangling bonds and of the H's loss, with zero-point terms, HSE06 was 0.35 eV off on average (16% of their size). That missed our marks, but beat predicting no change between like cases. The others' mean misses were: HISS 0.36 eV (17%), r²SCAN 0.39 eV (18%). At the Si and Ge of a channel, its barriers counted from H₂ in the gas were on average 0.33 eV too low (21%), and its energies to free an H atom 0.48 eV too high (18%). Some of the measured barriers count from H₂ dissolved in the oxide, which could move that first error by 0.1 eV (6%) either way. Those are all in Si, SiGe, SiC or SiO₂, and no other material's, passivant's or step's energy was checked. r²SCAN's anharmonic X–H stretches were on average 2.6% from 12 measured ones, some of them on free surfaces. That failed our check, as it did no better between like cases than predicting no change. Against 10 measured levels of dangling bonds at Si and SiC under SiO₂, HSE06 was 0.58 eV off on average (28% of the gap). That failed our check, as it did no better between like cases than predicting no change. On Si its +1/0 levels were on average 0.31 eV too low (28%), and its 0/−1 levels 0.13 eV too high (12%). On SiC those of a C adatom over a second-layer C, which may not be the measured centre, were 2.01 eV too high (62%). Against 46 measured levels of main-group defects in bulk crystals, placed in the middle of such stacks' channels, HSE06 gave a value for 43, and was 0.13 eV off on average (7% of the gap). That missed our marks, but beat predicting no change between like cases. Against 24 measured levels of transition metals placed likewise, HSE06 was 0.18 eV off on average (13% of the gap). That passed our check. Against 9 measured levels in insulators, which are less surely assigned, HSE06 gave a value for 7, and was 0.54 eV off on average (8% of the insulator's calculated gap), mostly too low. That missed our marks, but beat predicting no change between like cases. Against 36 measured valence offsets at insulators, HSE06 was 0.73 eV off on average (36% of their size), mostly too low. That missed our marks, but beat predicting no change between like cases. HSE06's isotropic hyperfine couplings were a median of 22% from 9 measured ones. That missed our marks, but beat predicting no change between like cases. A 4×4 k-mesh moved r²SCAN's formation energies of seven defects by up to 0.03 eV (about 1%) in a stack on Si that is 12 Å wide, and a Si vacancy's by 0.18 eV (about 5%) in one of 11 Å. The search for forms had one round unless the method says two, and it can miss a lower one, above all in a glass. After one round, a harder search put some charge over 0.1 eV lower in r²SCAN in 18 of 70 random defects, by 0.55 eV on average (19% of those formation energies) and up to 1.3. After two, a third round did so in 8 of 50 others, by 0.47 eV on average (23% of those formation energies) and up to 1.0. A state with fewer than two unpaired electrons had our DFT code's light search for lower electronic states, and its standard one lowered none of 180 such states. In 139 defects, VASP's r²SCAN levels on the same structures differed by 0.02 eV on average (0.8% of the first layer's HSE06 gap). In 73 cases drawn at random, a wider search from another seed found a passivated form over 0.1 eV lower in r²SCAN for 21, by up to 3.44 eV (74% of its binding energy). In 69 cases, VASP's r²SCAN binding energy on the same structures differed by 0.03 eV on average (0.5%).", "notes": ["The stack was built round an H atom at this site, so a larger passivant may have less room than one that was there as the insulator grew.", "In each charge the search preferred forms in which the passivant stays as a cap on that atom. One with other bonds can be lower.", "Bare: At a level outside the gap of Si, one of the two charges would in time give its carrier to those bands. It stays at the defect here, since this thin cell's gap is wider or its own atoms hold it.", "With the passivant: No other charge was run, as no form had an orbital at the defect that could take one in that range. This cell can't show a shallow level.", "With the passivant: The defect may have further levels in its own layer's wider gap, since a charge whose orbital lies in the bands of Si can't be kept on it here.", "With the passivant: In charge 0 it lies 0.1 Å into the amorphous Si₄O₅N₂ from interface 2, Si(001) under Si₄O₅N₂."], "conventions": "Edges, levels and orbitals count from each functional's own valence edge of Si, where that layer comes nearest to the bare defect. A built-in field makes that edge vary with depth, which moves any energy that changes the charge. A binding energy is what it takes to remove the passivant, and a reaction energy is negative where passivation gives energy off. An energy at an edge or at mid-gap has the Fermi level there in Si, and each defect in its lowest held charge. Atoms keep their numbers in the clean stack, added ones follow those, and z runs across the layers. Each near atom is at its periodic image nearest the defect, so a bond may cross the cell's edge. An IAO charge is an atom's charge in our DFT code's intrinsic atomic orbitals.", "band_edges_eV": {"HSE06": {"Si": {"valence": 0.0, "conduction": 1.13}, "amorphous Si₄O₅N₂": {"valence": -2.21, "conduction": 3.79}}, "HISS": {"Si": {"valence": 0.0, "conduction": 1.41}, "amorphous Si₄O₅N₂": {"valence": -2.54, "conduction": 4.32}}, "TASK": {"Si": {"valence": 0.0, "conduction": 1.0}, "amorphous Si₄O₅N₂": {"valence": -2.13, "conduction": 4.49}}, "r²SCAN": {"Si": {"valence": 0.0, "conduction": 0.76}, "amorphous Si₄O₅N₂": {"valence": -1.8, "conduction": 3.23}}, "G₀W₀ from HSE06, in the bulk crystal, on HSE06's scale, with no like correction to the defect's levels": {"known_error": "G₀W₀'s edges aren't shown to be better than the hybrids'. It has no vertex terms or vibrations, its gap of Si is 1.41 eV, or 26% over the 1.12 measured at room temperature, and a start from r²SCAN made seven crystals' gaps 6 to 15% narrower.", "Si": {"valence": -0.55, "conduction": 0.86}}}, "binding_energy_eV": {"against a free OH radical": {"with both in charge 0": {"HSE06": 4.11, "HISS": 4.2, "r²SCAN": 4.22}, "at the valence edge": {"HSE06": 3.98, "HISS": 3.98, "r²SCAN": 4.22}, "at mid-gap": {"HSE06": 4.11, "HISS": 4.2, "r²SCAN": 4.22}, "at the conduction edge": {"HSE06": 4.11, "HISS": 4.2, "r²SCAN": 4.22}}}, "reaction_energy_at_mid-gap_eV": {"exchanging atoms with O₂ molecules and H₂ molecules": {"HSE06": -3.72, "HISS": -3.97, "r²SCAN": -3.77}, "from H₂O, giving off 1/2 H₂": {"HSE06": -1.11, "HISS": -1.21, "r²SCAN": -1.29}}, "effect on the gap of Si": {"bare, it has a deep level in the gap; with the passivant, it is neutral across the gap": ["HSE06", "HISS"], "bare, it is neutral across the gap; with the passivant, it is neutral across the gap": ["r²SCAN"]}, "lowest_held_charges_as_the_Fermi_level_rises_through_that_gap": {"bare": {"HSE06": ["+1", "0"], "HISS": ["+1", "0"], "TASK": ["0", "−1"], "r²SCAN": ["0"]}, "passivated": {"HSE06": ["0"], "HISS": ["0"], "r²SCAN": ["0"]}}, "charge_transition_levels_eV": {"bare": {"+1/0": {"HSE06": 0.13, "HISS": 0.22, "TASK": -0.18, "r²SCAN": -0.15}, "0/−1": {"HSE06": 1.13, "HISS": 1.47, "TASK": 0.98, "r²SCAN": 0.88}}, "passivated": "No deep level was found."}, "agreement_of_the_functionals": {"spread_of_the_binding_energy_at_mid-gap": "0.11 eV, or 3% of HSE06's binding energy", "all_give_the_reaction_with_the_elements_one_sign": true, "all_give_one_effect_on_the_gap": false}, "bare_at_mid-gap_in_HSE06": [{"charge": "0", "net_spin_moment_mu_B": 1, "atoms": [{"atom": "Si2", "bonds_angstrom": {"Si10": 2.317, "Si11": 2.323, "Si3": 2.325}, "bond_angles_degrees": [105.4, 107.0, 115.4], "iao_charge": -0.07, "iao_charge_in_the_clean_stack": 0.04}], "largest_move_of_a_host_atom_angstrom": {"within 5 Å": 0.08, "beyond": 0.15}, "hirshfeld_spins": {"Si2": 0.56}, "hyperfine_couplings_MHz": [{"atom": "Si2", "isotope": "Si-29", "isotropic": -356.7, "principal_values": [-499.3, -286.6, -284.4]}, {"atom": "Si23", "isotope": "Si-29", "isotropic": -32.0, "principal_values": [-38.1, -30.1, -27.7]}, {"atom": "Si22", "isotope": "Si-29", "isotropic": -23.8, "principal_values": [-32.9, -19.4, -19.0]}, {"atom": "Si3", "isotope": "Si-29", "isotropic": -20.6, "principal_values": [-28.6, -17.8, -15.4]}], "localised_orbitals": [{"eV": -0.15, "spin": "up", "filling": 1.0, "share_on_the_near_atoms": 0.67, "largest_shares": {"Si2": 0.33, "Si10": 0.06, "Si11": 0.05}}], "included_correction_for_periodic_images_eV": 0.0}], "passivated_in_HSE06": [{"charge": "0", "net_spin_moment_mu_B": 0, "atoms": [{"atom": "O237", "bonds_angstrom": {"H238": 0.966, "Si2": 1.632}, "bond_angles_degrees": [119.8], "iao_charge": -0.82}, {"atom": "H238", "bonds_angstrom": {"O237": 0.966}, "iao_charge": 0.38}, {"atom": "Si2", "bonds_angstrom": {"O237": 1.632, "Si10": 2.315, "Si3": 2.342, "Si11": 2.353}, "bond_angles_degrees": [101.3, 102.9, 104.4, 110.3, 115.1, 122.0], "iao_charge": 0.49, "iao_charge_in_the_clean_stack": 0.04}], "new_bonds_angstrom": {"Si2–O237": 1.63, "O237–H238": 0.97}, "largest_move_of_a_host_atom_angstrom": {"within 5 Å": 0.12, "beyond": 0.03}, "included_correction_for_periodic_images_eV": 0.0, "near_atoms_angstrom": {"O237": [-0.36, 0.23, -0.2], "H238": [0.11, 0.04, -1.02], "Si2": [0.25, -0.27, 1.22], "O208": [0.31, -0.34, -2.62], "Si3": [2.55, -0.38, 0.8], "O233": [-2.74, -0.67, 0.26], "O232": [2.79, 0.48, -0.54], "Si10": [-0.24, 1.53, 2.59], "Si172": [-2.6, -0.89, -1.35], "O214": [-2.21, 0.48, -2.13], "N133": [-1.52, -2.15, -1.78], "Si11": [-0.28, -2.38, 2.13], "O195": [1.43, 1.95, -2.16], "Si159": [-0.19, -1.88, -2.85], "Si166": [0.68, 1.1, -3.3], "O121": [3.11, -1.89, 0.72], "Si184": [2.91, 1.68, -1.6], "O228": [0.95, -2.94, -2.41], "O120": [3.59, 0.17, 1.92], "N138": [-0.65, 2.07, -3.69], "Si23": [1.58, -2.35, 3.61]}}], "hydrogen's_vibrations_in_r²SCAN": {"charge": "0", "stretches_with_only_that_bond's_atoms_moving_per_cm": [{"bond": "O237–H238", "length_angstrom": 0.97, "with_H": {"harmonic": 3551, "anharmonic_fundamental": 3289}, "with_D": {"harmonic": 2585, "anharmonic_fundamental": 2446}}]}, "run_times": ["r²SCAN relaxation in our DFT code, 14 runs (235 to 237 atoms): 60 to 282 s each on 16 vCPUs (AMD EPYC, AMD EPYC 9755, Intel Xeon).", "search of the defect's forms with the learned potential PET-MAD, 3 runs (235 to 237 atoms): 201 to 355 s each on 16 vCPUs (Intel Xeon).", "r²SCAN single point with a search for lower states in our DFT code, 5 runs (235 to 237 atoms): 84 to 185 s each on 16 vCPUs (AMD EPYC).", "r²SCAN rough single points on the proposed forms in our DFT code, 3 runs (235 to 237 atoms): 51 to 255 s each on 16 vCPUs (AMD EPYC, AMD EPYC 9755, Intel Xeon).", "HSE06 relaxation in our DFT code, 5 runs (235 to 237 atoms): 206 to 580 s each on 16 vCPUs (AMD EPYC, Intel Xeon 6975P-C).", "HSE06 single point with a search for lower states in our DFT code, 4 runs (235 to 236 atoms): 29 to 35 s each on one H200.", "HISS single point with a search for lower states in our DFT code, 4 runs (235 to 236 atoms): 45 to 52 s each on one H200.", "TASK single point with a search for lower states in our DFT code, 4 runs (235 to 236 atoms): 90 to 151 s each on 16 vCPUs (AMD EPYC).", "relaxations with a learned potential, and not DFT, 2 runs (237 atoms): 9 s each on one shared H100.", "HSE06 single point with a search for lower states in our DFT code (237 atoms): 464 s on 32 vCPUs (AMD EPYC).", "HISS single point with a search for lower states in our DFT code (237 atoms): 539 s on 32 vCPUs (AMD EPYC).", "r²SCAN displacements of hydrogen in our DFT code (237 atoms): 303 s on 16 vCPUs (Intel Xeon)."]}